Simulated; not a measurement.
{"formula": "RbBa2P5O15", "space_group": "Pc", "property": "formation and cohesive energy", "units": {"formation energy": "eV per atom", "cohesive energy": "eV per atom"}, "notes": ["The measured volume is a single paper's, mostly at room temperature, and other papers' can differ from it by 1 or 2%.", "These energies are for 0 K, without zero-point motion, and without spin–orbit coupling unless their method names it.", "The starting structure is a measured one from the Crystallography Open Database, with 46 atoms in the primitive cell.", "A method without structure_from relaxed the crystal itself. Its time sums all of its runs on this crystal, with any search of magnetic orders. A method with structure_from starts from that ground state, whose runs its time leaves out, and so does one with relaxed_again_from, which then relaxes the crystal by its own method. Runs on elements and free atoms, which many crystals share, are mostly left out too. Machines differ, so like runs' times can differ severalfold. K-points are counted before symmetry."], "calculated": {"the local density approximation": [{"method": "LDA", "program": "our DFT code", "notes": ["Its PAW files were made for PBE, and in tests two programs' LDA formation energies typically differed by 0.01 eV per atom, and by 0.02 in oxides."], "values": {"formation energy": -2.786}, "volume_above_measured_percent": -4.8, "vCPU_hours": 0.84, "longest_run": "Our DFT code, LDA single point with band energies (46 atoms, 18 k-points, bands at 47 k-points): 50 s on 16 vCPUs (Intel Xeon)"}], "GGAs": [{"method": "BLYP", "program": "our DFT code", "values": {"formation energy": -2.476}, "volume_above_measured_percent": 10.0, "vCPU_hours": 1.2, "longest_run": "Our DFT code, BLYP single point with band energies (46 atoms, 18 k-points, bands at 59 k-points): 83 s on 16 vCPUs (Intel Xeon)"}, {"method": "PBE", "program": "VASP 6.6.1", "values": {"formation energy": -2.464}, "volume_above_measured_percent": 6.0}, {"method": "PBE", "program": "our DFT code", "values": {"formation energy": -2.457}, "volume_above_measured_percent": 6.2, "vCPU_hours": 0.83, "longest_run": "Our DFT code, PBE single point with band energies (46 atoms, 18 k-points, bands at 60 k-points): 65 s on 16 vCPUs (Intel Xeon)"}, {"method": "PBEsol", "program": "our DFT code", "values": {"formation energy": -2.538}, "volume_above_measured_percent": 0.7, "vCPU_hours": 1.2, "longest_run": "Our DFT code, PBEsol single point with band energies (46 atoms, 18 k-points, bands at 60 k-points): 2.2 min on 16 vCPUs (Intel Xeon)"}, {"method": "PBEsol", "program": "VASP 6.6.1", "values": {"formation energy": -2.545}, "volume_above_measured_percent": 0.7}, {"method": "revPBE", "program": "our DFT code", "values": {"formation energy": -2.325}, "volume_above_measured_percent": 11.9, "vCPU_hours": 0.95, "longest_run": "Our DFT code, revPBE single point with band energies (46 atoms, 18 k-points, bands at 58 k-points): 72 s on 16 vCPUs (AMD EPYC)"}, {"method": "RPBE", "program": "our DFT code", "values": {"formation energy": -2.319}, "volume_above_measured_percent": 13.1, "vCPU_hours": 1.4, "longest_run": "Our DFT code, RPBE single point (46 atoms, 48 k-points): 1.7 min on 16 vCPUs (Intel Xeon)"}], "GGAs with dispersion forces": [{"method": "BEEF-vdW", "program": "VASP 6.6.1", "values": {"formation energy": -2.485}, "volume_above_measured_percent": 7.0}, {"method": "optB86b-vdW", "program": "VASP 6.6.1", "values": {"formation energy": -2.579}, "volume_above_measured_percent": 0.4}, {"method": "optB88-vdW", "program": "VASP 6.6.1", "values": {"formation energy": -2.617}, "volume_above_measured_percent": 0.8}, {"method": "PBE+D3", "program": "our DFT code", "values": {"formation energy": -2.508}, "volume_above_measured_percent": 1.8, "vCPU_hours": 0.7, "longest_run": "Our DFT code, PBE+D3 single point with band energies (46 atoms, 18 k-points, bands at 60 k-points): 62 s on 16 vCPUs (AMD EPYC)"}, {"method": "rev-vdW-DF2", "program": "VASP 6.6.1", "values": {"formation energy": -2.562}, "volume_above_measured_percent": 0.9}, {"method": "revPBE+D3", "program": "our DFT code", "values": {"formation energy": -2.415}, "volume_above_measured_percent": 2.6, "vCPU_hours": 0.85, "longest_run": "Our DFT code, revPBE+D3 single point with band energies (46 atoms, 18 k-points, bands at 60 k-points): 67 s on 16 vCPUs (Intel Xeon)"}, {"method": "rVV10", "program": "VASP 6.6.1", "values": {"formation energy": -2.538}, "volume_above_measured_percent": 1.5}, {"method": "vdW-DF-cx", "program": "VASP 6.6.1", "values": {"formation energy": -2.541}, "volume_above_measured_percent": 0.6}, {"method": "vdW-DF2", "program": "VASP 6.6.1", "values": {"formation energy": -2.551}, "volume_above_measured_percent": 6.4}, {"method": "vdW-DF3-opt2", "program": "VASP 6.6.1", "values": {"formation energy": -2.592}, "volume_above_measured_percent": -0.1}], "meta-GGAs": [{"method": "LAK", "program": "VASP 6.6.1", "values": {"formation energy": -2.689}, "volume_above_measured_percent": 0.9}, {"method": "MS2", "program": "VASP 6.6.1", "values": {"formation energy": -2.541}, "volume_above_measured_percent": 1.5}, {"method": "revTPSS", "program": "VASP 6.6.1", "notes": ["In our tests this functional took one or more elements, which it isn't run on, to energies that seem too low by over 0.1 eV per atom. A compound could do the same."], "values": {"formation energy": -2.485}, "volume_above_measured_percent": 3.9}, {"method": "r²SCAN", "program": "our DFT code", "values": {"formation energy": -2.672, "cohesive energy": 5.47}, "volume_above_measured_percent": 1.4, "vCPU_hours": 1.2, "longest_run": "Our DFT code, r²SCAN single point with band energies (46 atoms, 18 k-points, bands at 21 k-points): 94 s on 16 vCPUs (Intel Xeon)"}, {"method": "r²SCAN", "program": "VASP 6.6.1", "values": {"formation energy": -2.674, "cohesive energy": 5.45}, "volume_above_measured_percent": 1.4}, {"method": "r²SCAN", "program": "ABINIT 10.8.3", "notes": ["With this program's PAW files, the formation energies of some oxides, nitrides and fluorides lay 0.04 to 0.07 eV per atom from another program's in tests."], "values": {"formation energy": -2.629}, "volume_above_measured_percent": 2.2}, {"method": "r²SCAN+D3", "program": "our DFT code", "values": {"formation energy": -2.701}, "volume_above_measured_percent": -0.4, "vCPU_hours": 1.2, "longest_run": "Our DFT code, r²SCAN+D3 single point (46 atoms, 75 k-points): 2.0 min on 16 vCPUs (Intel Xeon)"}, {"method": "r²SCAN+D4", "program": "our DFT code", "values": {"formation energy": -2.702}, "volume_above_measured_percent": -0.1, "vCPU_hours": 1.5, "longest_run": "Our DFT code, r²SCAN+D4 single point with band energies (46 atoms, 18 k-points, bands at 60 k-points): 2.3 min on 16 vCPUs (Intel Xeon)"}, {"method": "r²SCAN+rVV10", "program": "our DFT code", "values": {"formation energy": -2.712, "cohesive energy": 5.57}, "volume_above_measured_percent": -1.0, "vCPU_hours": 1.3, "longest_run": "Our DFT code, r²SCAN+rVV10 relaxation (46 atoms, 18 k-points, 8 steps): 96 s on 16 vCPUs (Intel Xeon)"}], "hybrid functionals": [{"method": "B3LYP", "program": "our DFT code", "values": {"formation energy": -2.637}, "volume_above_measured_percent": 6.5, "vCPU_hours": 3.9, "longest_run": "Our DFT code, B3LYP relaxation (46 atoms, 8 k-points, 9 steps): 6.0 min on 16 vCPUs (Intel Xeon)"}, {"method": "HSE06", "program": "our DFT code", "values": {"formation energy": -2.583}, "volume_above_measured_percent": 3.5, "vCPU_hours": 2.5, "longest_run": "Our DFT code, r²SCAN single point with band energies (46 atoms, 18 k-points, bands at 60 k-points): 2.1 min on 16 vCPUs (Intel Xeon)"}, {"method": "HSE06", "program": "VASP 6.6.1", "values": {"formation energy": -2.587}, "volume_above_measured_percent": 3.4}, {"method": "HSE06+D3", "program": "our DFT code", "values": {"formation energy": -2.643}, "volume_above_measured_percent": -1.4, "vCPU_hours": 2.5, "longest_run": "Our DFT code, HSE06+D3 relaxation (46 atoms, 8 k-points, 8 steps): 2.6 min on 16 vCPUs (Intel Xeon)"}, {"method": "HSEsol", "program": "our DFT code", "values": {"formation energy": -2.656}, "volume_above_measured_percent": -0.5, "vCPU_hours": 11, "longest_run": "Our DFT code, HSEsol relaxation (46 atoms, 8 k-points, 10 steps): 32 min on 16 vCPUs (AMD EPYC)"}, {"method": "PBE0", "program": "our DFT code", "values": {"formation energy": -2.592}, "volume_above_measured_percent": 3.4, "vCPU_hours": 2.9, "longest_run": "Our DFT code, PBE0 relaxation (46 atoms, 8 k-points, 8 steps): 3.2 min on 16 vCPUs (Intel Xeon)"}, {"method": "r²SCAN0", "program": "our DFT code", "values": {"formation energy": -2.734}, "volume_above_measured_percent": 0.4, "vCPU_hours": 3.1, "longest_run": "Our DFT code, r²SCAN0 relaxation (46 atoms, 8 k-points, 8 steps): 2.8 min on 16 vCPUs (AMD EPYC)"}, {"method": "r²SCANh", "program": "our DFT code", "values": {"formation energy": -2.698}, "volume_above_measured_percent": 1.0, "vCPU_hours": 3.2, "longest_run": "Our DFT code, r²SCANh relaxation (46 atoms, 8 k-points, 7 steps): 3.5 min on 16 vCPUs (AMD EPYC)"}]}, "without_a_value": [{"methods": ["AM05 in VASP"], "why": "It ran, and gave no value of this that we count. Its report says: Elemental O couldn't be calculated in AM05, so there is no formation energy."}, {"methods": ["SCAN in VASP"], "why": "Our set-up doesn't run it."}, {"methods": ["r²SCAN-L in VASP"], "why": "Our set-up doesn't run it."}, {"methods": ["OFR2 in VASP"], "why": "Our set-up doesn't run it."}], "notes_on_the_results": {"notes_on_several_methods": [{"methods": "all", "note": "Its formation energy is from bcc Rb (space group Im-3m), bcc Ba (space group Im-3m), black P (space group Cmce; measured enthalpies usually start from red P or else from white P, which lies higher) and O₂ molecules."}]}}